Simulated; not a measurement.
{"material": "Pb(001) on LaB₆(111) (calcium hexaboride structure)", "family": "metal films on borides", "design": {"metal": "Pb(001)", "substrate": "LaB6(111)"}, "interface": "Pb(001) on LaB₆(111) (calcium hexaboride structure)", "metal_structure": "fcc", "model": "A clean film on a clean face, at 0 K. It is strained to a common cell with at least six of its atoms to a layer, and never to a smaller one or a multiple of that, even where the two lattices match, so it usually meets the face at many different sites. The work of adhesion is the work to part them, or twice the metal's surface energy if that is less. The contact angle follows from it by the Young–Dupré equation.", "method": "r²SCAN+rVV10 with PAW at 450 eV, in the DFT code. The learned potential PET-MAD searched for the face's reconstruction and the film's placing, and DFT relaxed the lowest that it found, with the ceramic's lower half held and the film's outer layers rigid. There is no dipole correction. Each material's crystal and surface energy, and an insulator's band edges, were calculated once beforehand, and aren't among this design's timed runs.", "check_against_measurements": {"summary": "The work of adhesion was compared with published wetting, mostly read at second hand (Samsonov 1973, Passerone 2006 and 2007, and others). Nearly all is of liquid drops, whose works were divided by 0.78, the median ratio of the liquids' measured tensions to the calculated surface energies. On 18 pairs, changes were 1.21 J/m² off, against 1.36 for predicting none. All 18 were calculated to wet fully, though 13 were measured at over 90°, perhaps on oxidised faces. Each value is then twice the metal's surface energy, whatever the substrate. With one disputed pair, Cu on TiB₂, the method is no better than predicting no change. The height is unchecked. Those pairs are all on TiB₂, ZrB₂ and HfB₂, so the other borides are unchecked, as are films of Sb, Bi and compounds.", "properties": {"work of adhesion": {"bar": "missed, with an error in a change of 1.21 J/m² where at most 0.45 was allowed, and 55% of signs right where 80% were needed", "least_change_taken_as_resolved": "1.3 J/m²"}}}, "work_of_adhesion_J_per_m2": 0.72, "work_to_part_J_per_m2": 0.72, "work_to_part_before_sides_relax_J_per_m2": 0.82, "work_to_part_by_PET_MAD_J_per_m2": 0.43, "given_back_as_sides_relax_J_per_m2": {"film": 0.06, "ceramic": 0.03}, "contact_angle_degrees": 57, "metal_surface_energy_J_per_m2": 0.47, "ceramic_surface_energy_mean_of_both_faces_J_per_m2": 1.83, "first_layer_above_highest_ceramic_atom_angstrom": 2.5, "first_layer_to_nearest_ceramic_atom": {"Pb–B": {"least_angstrom": 2.59, "mean_angstrom": 2.94, "film_atoms": 12, "film_atoms_near_the_least": 7, "near_means_within_angstrom": 0.35}, "Pb–La": {"least_angstrom": 3.4, "mean_angstrom": 3.7, "film_atoms": 12, "film_atoms_near_the_least": 7, "near_means_within_angstrom": 0.35}}, "in_the_top_angstrom_of_a_cell_of_the_bare_face": "6 B and 1 La", "area_angstrom2": 148.9, "film_principal_strains": [0.0252, -0.0135], "angle_as_laid_between_film_shortest_in_plane_bond_and_face_shortest_repeat_degrees": 13.9, "k_mesh": [3, 2, 1], "crystals": ["LaB₆ is indexed in Pm-3m, with a = 4.147 Å, as DFT relaxed it. It started from the Crystallography Open Database's entry 2104747, which PET-MAD relaxed first."], "structure_relaxed_by_PET_MAD": {"cell_angstrom": [[8.797, 5.079, 0.0], [-2.932, 15.236, 0.0], [0.0, 0.0, 29.142]], "elements": ["B", "B", "B", "B", "B", "B", "B", "B", "B", "B", "B", "B", "B", "B", "B", "La", "La", "La", "La", "La", "B", "B", "B", "B", "B", "B", "B", "B", "B", "B", "B", "B", "B", "B", "B", "B", "B", "B", "B", "B", "B", "B", "B", "B", "B", "B", "B", "B", "B", "B", "La", "La", "La", "La", "La", "B", "B", "B", "B", "B", "B", "B", "B", "B", "B", "B", "B", "B", "B", "B", "B", "B", "B", "B", "B", "B", "B", "B", "B", "B", "B", "B", "B", "B", "B", "La", "La", "La", "La", "La", "B", "B", "B", "B", "B", "B", "B", "B", "B", "B", "B", "B", "B", "B", "B", "B", "B", "B", "B", "B", "B", "B", "B", "B", "B", "B", "B", "B", "B", "B", "La", "La", "La", "La", "La", "B", "B", "B", "B", "B", "B", "B", "B", "B", "B", "B", "B", "B", "B", "B", "Pb", "Pb", "Pb", "Pb", "Pb", "Pb", "Pb", "Pb", "Pb", "Pb", "Pb", "Pb", "Pb", "Pb", "Pb", "Pb", "Pb", "Pb", "Pb", "Pb", "Pb", "Pb", "Pb", "Pb", "Pb", "Pb", "Pb", "Pb", "Pb", "Pb", "Pb", "Pb", "Pb", "Pb", "Pb", "Pb", "Pb", "Pb", "Pb", "Pb", "Pb", "Pb", "Pb", "Pb", "Pb", "Pb", "Pb", "Pb"], "positions_angstrom": [[3.741, 14.77, 5.5], [-2.124, 14.77, 5.5], [3.741, 4.613, 5.5], [6.673, 9.692, 5.5], [0.809, 9.692, 5.5], [5.865, 11.091, 5.501], [0.0, 11.091, 5.501], [2.933, 16.17, 5.501], [0.0, 0.933, 5.501], [2.933, 6.012, 5.501], [-0.808, 9.691, 5.502], [2.125, 14.77, 5.502], [5.057, 19.848, 5.502], [2.125, 4.612, 5.502], [5.057, 9.691, 5.502], [2.932, 11.85, 5.956], [5.864, 16.929, 5.956], [2.932, 1.693, 5.956], [5.864, 6.772, 5.956], [-0.0, 6.772, 5.956], [4.993, 14.047, 6.272], [-0.872, 14.047, 6.272], [4.993, 3.889, 6.272], [7.925, 8.968, 6.272], [2.061, 8.968, 6.272], [5.864, 12.537, 6.272], [-0.0, 12.537, 6.272], [2.932, 17.616, 6.272], [-0.0, 2.379, 6.272], [2.932, 7.458, 6.272], [6.736, 14.047, 6.273], [0.872, 14.047, 6.273], [6.736, 3.889, 6.273], [0.872, 3.889, 6.273], [3.804, 8.968, 6.273], [6.746, 13.034, 7.732], [0.881, 13.034, 7.732], [3.814, 18.113, 7.732], [0.881, 2.876, 7.732], [3.814, 7.955, 7.732], [5.864, 14.561, 7.731], [-0.0, 14.561, 7.731], [5.864, 4.404, 7.731], [-0.0, 4.404, 7.731], [2.932, 9.483, 7.731], [4.982, 13.034, 7.731], [-0.882, 13.034, 7.731], [4.982, 2.877, 7.731], [7.914, 7.955, 7.731], [2.05, 7.955, 7.731], [0.002, 10.155, 8.316], [2.934, 15.234, 8.316], [-2.93, 15.234, 8.316], [2.934, 5.076, 8.316], [5.866, 10.155, 8.316], [2.052, 12.358, 8.723], [4.984, 17.437, 8.723], [2.052, 2.201, 8.723], [4.984, 7.28, 8.723], [-0.88, 7.28, 8.723], [2.932, 10.834, 8.723], [5.864, 15.913, 8.723], [-0.0, 15.913, 8.723], [5.864, 5.756, 8.723], [-0.0, 5.756, 8.723], [3.812, 12.358, 8.723], [-2.052, 12.358, 8.723], [3.812, 2.201, 8.723], [6.744, 7.28, 8.723], [0.88, 7.28, 8.723], [3.81, 11.343, 10.178], [-2.055, 11.344, 10.177], [0.879, 16.423, 10.174], [6.739, 6.266, 10.178], [0.879, 6.264, 10.175], [2.932, 12.866, 10.178], [5.864, 17.945, 10.176], [2.931, 2.704, 10.178], [5.866, 7.787, 10.174], [-0.0, 7.786, 10.177], [2.055, 11.342, 10.177], [4.99, 16.422, 10.178], [2.055, 1.183, 10.176], [4.987, 6.264, 10.177], [-0.874, 6.265, 10.179], [5.859, 13.528, 10.643], [0.006, 13.537, 10.664], [2.934, 18.616, 10.658], [0.006, 3.374, 10.658], [2.939, 8.457, 10.664], [4.997, 10.664, 11.165], [-0.874, 10.66, 11.162], [2.064, 15.748, 11.158], [7.92, 5.586, 11.164], [2.058, 5.579, 11.16], [2.936, 14.232, 11.164], [5.858, 19.308, 11.161], [2.932, 4.066, 11.165], [5.873, 9.15, 11.16], [-0.003, 9.149, 11.162], [0.869, 10.659, 11.163], [3.809, 15.745, 11.166], [-2.063, 15.739, 11.164], [3.804, 5.58, 11.164], [6.744, 10.663, 11.168], [3.794, 14.742, 12.641], [-2.073, 14.735, 12.63], [3.793, 4.573, 12.64], [6.738, 9.655, 12.634], [0.861, 9.652, 12.637], [5.867, 11.151, 12.644], [-0.006, 11.155, 12.637], [2.934, 16.244, 12.632], [-0.007, 0.999, 12.638], [2.928, 6.075, 12.628], [-0.875, 9.653, 12.629], [2.057, 14.744, 12.619], [4.989, 19.811, 12.628], [2.058, 4.575, 12.626], [5.0, 9.645, 12.621], [2.917, 11.844, 13.034], [5.867, 16.935, 13.033], [-0.004, 16.909, 13.03], [5.844, 6.78, 13.035], [0.008, 6.771, 13.036], [5.043, 14.02, 13.43], [-0.846, 14.008, 13.459], [5.042, 3.856, 13.427], [7.97, 8.937, 13.46], [2.105, 8.919, 13.42], [5.87, 12.595, 13.431], [-0.016, 12.599, 13.422], [2.933, 17.67, 13.458], [0.0, 2.44, 13.424], [2.918, 7.499, 13.463], [6.671, 14.01, 13.395], [0.807, 14.028, 13.412], [3.75, 19.09, 13.431], [0.814, 3.862, 13.43], [3.756, 8.92, 13.415], [8.933, 15.351, 16.005], [7.828, 11.939, 16.306], [6.955, 8.554, 16.074], [7.354, 23.027, 16.018], [6.52, 19.576, 15.949], [5.42, 16.106, 16.317], [4.578, 12.836, 16.012], [12.314, 14.523, 15.979], [11.376, 11.151, 15.956], [3.053, 20.31, 16.037], [10.858, 22.132, 16.056], [9.908, 18.692, 15.982], [11.072, 16.58, 18.541], [10.204, 13.228, 18.428], [9.189, 9.825, 18.501], [9.667, 24.229, 18.46], [8.624, 20.845, 18.494], [7.733, 17.511, 18.427], [6.764, 14.095, 18.542], [5.719, 10.655, 18.568], [4.743, 7.249, 18.501], [5.268, 21.705, 18.456], [4.278, 18.339, 18.5], [3.262, 14.912, 18.572], [8.908, 15.343, 21.165], [7.93, 11.958, 21.165], [6.953, 8.572, 21.165], [7.441, 22.962, 21.165], [6.464, 19.576, 21.165], [5.487, 16.19, 21.165], [4.509, 12.804, 21.165], [12.328, 14.497, 21.165], [11.351, 11.111, 21.165], [3.043, 20.422, 21.165], [10.862, 22.115, 21.165], [9.885, 18.729, 21.165], [11.107, 16.613, 23.642], [10.129, 13.227, 23.642], [9.152, 9.841, 23.642], [9.641, 24.231, 23.642], [8.663, 20.845, 23.642], [7.686, 17.46, 23.642], [6.708, 14.074, 23.642], [5.731, 10.688, 23.642], [4.754, 7.302, 23.642], [5.242, 21.692, 23.642], [4.265, 18.306, 23.642], [3.288, 14.92, 23.642]]}, "structure_relaxed_by_DFT": {"cell_angstrom": [[8.797, 5.079, 0.0], [-2.932, 15.236, 0.0], [0.0, 0.0, 29.142]], "elements": ["B", "B", "B", "B", "B", "B", "B", "B", "B", "B", "B", "B", "B", "B", "B", "La", "La", "La", "La", "La", "B", "B", "B", "B", "B", "B", "B", "B", "B", "B", "B", "B", "B", "B", "B", "B", "B", "B", "B", "B", "B", "B", "B", "B", "B", "B", "B", "B", "B", "B", "La", "La", "La", "La", "La", "B", "B", "B", "B", "B", "B", "B", "B", "B", "B", "B", "B", "B", "B", "B", "B", "B", "B", "B", "B", "B", "B", "B", "B", "B", "B", "B", "B", "B", "B", "La", "La", "La", "La", "La", "B", "B", "B", "B", "B", "B", "B", "B", "B", "B", "B", "B", "B", "B", "B", "B", "B", "B", "B", "B", "B", "B", "B", "B", "B", "B", "B", "B", "B", "B", "La", "La", "La", "La", "La", "B", "B", "B", "B", "B", "B", "B", "B", "B", "B", "B", "B", "B", "B", "B", "Pb", "Pb", "Pb", "Pb", "Pb", "Pb", "Pb", "Pb", "Pb", "Pb", "Pb", "Pb", "Pb", "Pb", "Pb", "Pb", "Pb", "Pb", "Pb", "Pb", "Pb", "Pb", "Pb", "Pb", "Pb", "Pb", "Pb", "Pb", "Pb", "Pb", "Pb", "Pb", "Pb", "Pb", "Pb", "Pb", "Pb", "Pb", "Pb", "Pb", "Pb", "Pb", "Pb", "Pb", "Pb", "Pb", "Pb", "Pb"], "positions_angstrom": [[3.741, 14.77, 5.5], [-2.124, 14.77, 5.5], [3.741, 4.613, 5.5], [6.673, 9.692, 5.5], [0.809, 9.692, 5.5], [5.865, 11.091, 5.501], [0.0, 11.091, 5.501], [2.933, 16.17, 5.501], [0.0, 0.933, 5.501], [2.933, 6.012, 5.501], [-0.808, 9.691, 5.502], [2.125, 14.77, 5.502], [5.057, 19.848, 5.502], [2.125, 4.612, 5.502], [5.057, 9.691, 5.502], [2.932, 11.85, 5.956], [5.864, 16.929, 5.956], [2.932, 1.693, 5.956], [5.864, 6.772, 5.956], [-0.0, 6.772, 5.956], [4.993, 14.047, 6.272], [-0.872, 14.047, 6.272], [4.993, 3.889, 6.272], [7.925, 8.968, 6.272], [2.061, 8.968, 6.272], [5.864, 12.537, 6.272], [-0.0, 12.537, 6.272], [2.932, 17.616, 6.272], [-0.0, 2.379, 6.272], [2.932, 7.458, 6.272], [6.736, 14.047, 6.273], [0.872, 14.047, 6.273], [6.736, 3.889, 6.273], [0.872, 3.889, 6.273], [3.804, 8.968, 6.273], [6.746, 13.034, 7.732], [0.881, 13.034, 7.732], [3.814, 18.113, 7.732], [0.881, 2.876, 7.732], [3.814, 7.955, 7.732], [5.864, 14.561, 7.731], [-0.0, 14.561, 7.731], [5.864, 4.404, 7.731], [-0.0, 4.404, 7.731], [2.932, 9.483, 7.731], [4.982, 13.034, 7.731], [-0.882, 13.034, 7.731], [4.982, 2.877, 7.731], [7.914, 7.955, 7.731], [2.05, 7.955, 7.731], [0.002, 10.155, 8.316], [2.934, 15.234, 8.316], [-2.93, 15.234, 8.316], [2.934, 5.076, 8.316], [5.866, 10.155, 8.316], [2.052, 12.358, 8.723], [4.984, 17.437, 8.723], [2.052, 2.201, 8.723], [4.984, 7.28, 8.723], [-0.88, 7.28, 8.723], [2.932, 10.834, 8.723], [5.864, 15.913, 8.723], [0.0, 15.913, 8.723], [5.864, 5.756, 8.723], [0.0, 5.756, 8.723], [3.812, 12.358, 8.723], [-2.052, 12.358, 8.723], [3.812, 2.201, 8.723], [6.744, 7.28, 8.723], [0.88, 7.28, 8.723], [3.815, 11.34, 10.166], [-2.051, 11.342, 10.166], [0.884, 16.417, 10.163], [6.746, 6.263, 10.167], [0.882, 6.259, 10.164], [2.933, 12.871, 10.166], [5.862, 17.949, 10.164], [2.934, 2.711, 10.166], [5.864, 7.793, 10.163], [0.0, 7.789, 10.166], [2.05, 11.341, 10.165], [4.982, 16.418, 10.168], [2.049, 1.182, 10.164], [4.981, 6.261, 10.164], [-0.883, 6.261, 10.168], [5.857, 13.535, 10.589], [-0.003, 13.541, 10.603], [2.93, 18.618, 10.594], [-0.004, 3.382, 10.595], [2.932, 8.46, 10.602], [4.984, 10.669, 11.157], [-0.882, 10.67, 11.153], [2.05, 15.745, 11.154], [7.914, 5.593, 11.156], [2.047, 5.582, 11.153], [2.937, 14.218, 11.156], [5.859, 19.295, 11.151], [2.94, 4.057, 11.156], [5.863, 9.139, 11.153], [0.004, 9.137, 11.152], [0.882, 10.666, 11.148], [3.814, 15.743, 11.158], [-2.051, 15.744, 11.15], [3.815, 5.586, 11.152], [6.745, 10.665, 11.158], [3.798, 14.733, 12.625], [-2.051, 14.726, 12.594], [3.801, 4.576, 12.62], [6.742, 9.649, 12.611], [0.875, 9.65, 12.604], [5.86, 11.159, 12.622], [-0.002, 11.17, 12.602], [2.93, 16.25, 12.611], [-0.001, 1.004, 12.615], [2.931, 6.097, 12.595], [-0.88, 9.649, 12.598], [2.048, 14.729, 12.602], [4.988, 19.807, 12.608], [2.054, 4.573, 12.608], [4.985, 9.644, 12.604], [2.918, 11.844, 12.962], [5.862, 16.929, 12.964], [-0.002, 16.92, 12.946], [5.856, 6.774, 12.942], [0.001, 6.772, 12.964], [5.049, 14.03, 13.437], [-0.852, 14.008, 13.48], [5.05, 3.869, 13.425], [7.966, 8.939, 13.468], [2.095, 8.93, 13.437], [5.88, 12.595, 13.433], [-0.018, 12.586, 13.439], [2.93, 17.667, 13.464], [0.01, 2.439, 13.418], [2.908, 7.496, 13.479], [6.685, 14.017, 13.416], [0.809, 14.02, 13.432], [3.76, 19.09, 13.44], [0.82, 3.867, 13.44], [3.752, 8.925, 13.433], [9.002, 15.394, 15.758], [7.875, 11.943, 16.236], [6.994, 8.562, 15.956], [7.497, 22.98, 16.015], [6.596, 19.556, 15.809], [5.444, 16.176, 16.259], [4.581, 12.829, 15.948], [12.417, 14.682, 15.946], [11.411, 11.195, 15.857], [3.107, 20.47, 16.042], [10.882, 22.134, 15.972], [10.096, 18.735, 15.954], [11.11, 16.62, 18.495], [10.251, 13.267, 18.246], [9.197, 9.791, 18.36], [9.699, 24.25, 18.356], [8.676, 20.842, 18.448], [7.804, 17.532, 18.252], [6.764, 14.117, 18.376], [5.773, 10.661, 18.542], [4.75, 7.324, 18.434], [5.319, 21.72, 18.367], [4.229, 18.395, 18.353], [3.303, 14.927, 18.546], [8.923, 15.348, 20.99], [7.946, 11.962, 20.99], [6.968, 8.576, 20.99], [7.457, 22.966, 20.99], [6.48, 19.58, 20.99], [5.502, 16.195, 20.99], [4.525, 12.809, 20.99], [12.344, 14.502, 20.99], [11.367, 11.116, 20.99], [3.059, 20.427, 20.99], [10.878, 22.12, 20.99], [9.901, 18.734, 20.99], [11.122, 16.618, 23.467], [10.145, 13.232, 23.467], [9.168, 9.846, 23.467], [9.656, 24.236, 23.467], [8.679, 20.85, 23.467], [7.701, 17.464, 23.467], [6.724, 14.078, 23.467], [5.747, 10.692, 23.467], [4.769, 7.307, 23.467], [5.258, 21.696, 23.467], [4.28, 18.311, 23.467], [3.303, 14.925, 23.467]]}, "run_times": ["search of a film's placings with PET-MAD (188 atoms): 110 s on 16 vCPUs (AMD EPYC).", "r²SCAN+rVV10 relaxation of a slab, 5 runs (48 to 188 atoms): 42 to 313 s each on 16 vCPUs (AMD EPYC)."]}